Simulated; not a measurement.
{"material": "amorphous ZnSnO₃", "defect": "B in place of Zn", "method": "These results are calculated by density functional theory, in the hybrid HSE06 unless a key names another functional. The film is modelled by 6 periodic cells, with no surface, which were chosen from 8 for a low energy and a wide gap. First the learned potential PET-MAD-S 1.6 quenched them from the melt at about 60 K/ps, with springs to keep hot anions from pairing. r²SCAN then aged each by keeping whichever of over 100 local disturbances lowered it, and r²SCAN+rVV10 relaxed it to zero stress. Plain r²SCAN then relaxed its atoms once more. Each site is a random Zn atom of a cell. The film only relaxes about the defect, and isn't melted or annealed with it, so an impurity that was there during growth may be bonded otherwise. Our plane-wave PAW DFT code relaxed each charge at fixed volume and spin, first in r²SCAN (500 eV) from distorted starts and from the neighbouring charges' structures, and then in HSE06 (450 eV) from the best of those, at the k-point (¼, ¼, ¼), with Γ too for the band edges. Spin–orbit coupling and zero-point motion are left out. Charged cells have Kumagai and Oba's correction, and vertical levels that of Gake et al., both in our own code, with the film's dielectric constants from perturbation theory in r²SCAN, at Γ in one to three of its cells.", "known_error": "In our tests, mostly on vacancies, H and main-group guests in oxides and nitrides, a site's thermodynamic level in HSE06 moved by 0.05 eV in VASP at the same structures (root mean square), by 0.2 in a cell four times as large, and by 0.2 with 60% more starts, which moved a mean of six sites by 0.1. Most hardly moved, and a few by 1 eV or more. Those starts moved HSE06's vertical levels by 0.4 eV, and formation energies in both HSE06 and r²SCAN by 0.2, apart from two sites in Si₃N₄. Where we compared them, HSE06's gaps of such cells lay from about 1.5 eV under measured ones (SiO₂ and AlN) to about 1 over (Nb₂O₅), so whether a level near an edge is in a real film's gap isn't settled.", "check_against_measurements": "In HSE06, eleven vertical levels in amorphous oxides were 0.9 eV from measured absorption, photoemission and detrapping energies (root mean square), which misses our bar of 0.6, though an absorption also has the attraction that these leave out. The error in a change was 1.2 eV, against 2.1 for predicting none. HSE06's thermodynamic levels in two silicate glasses failed against redox potentials in melts: under 80% of pairs were in order, and changes were worse than predicting none. A melt compensates each charge and these cells don't, and the errors follow the defect's charge, by about 1 eV for each unit.", "definitions": "A level is the Fermi level at which two relaxed charges are equal in energy, whatever barrier lies between them. A vertical level keeps the atoms of its first charge, and has no attraction between electron and hole. Each method's edges are its own highest filled and lowest empty levels of the same cell with nothing added. They can be tail states, and they and the film's own traps can lie on the miscoordinated atoms that a fast quench leaves. U is the level at which a charge gains an electron less that at which it loses one. It is given only at sites where every carrier is on or beside the defect, and the spin on the B changes in both steps with no bond between anions made or broken, so its mean needn't be the difference of the mean levels. A carrier counts as spread if under about half of it lies in a sphere of 15 atoms' volume. So small a cell can't hold a shallow, hydrogen-like state. A state with no unpaired electron is spin-restricted. Each method has its own state of each charge, which is the lowest that it found, except that one with a spread carrier has to be 0.7 eV lower to count, and one with a carrier trapped elsewhere 0.5 eV. Charges that weren't tried can be lower, as the film itself can trap further carriers. A bond is any contact within 0.45 Å of the covalent radii's sum that no third atom bridges at over 80°. Formation energies have the Fermi level at the method's own valence edge, and exchange atoms with α-rhombohedral B and hcp Zn. They leave out what the glass itself gained, where undoing the defect shows a gain. If the B held all the change, its formal valence would be the charge plus 2. An atom's spin or share is that in its Voronoi cell.", "charges_tried": ["+1", "0"], "site": "1 of 6", "place_angstrom": [6.78, 5.19, 7.82], "bonds_of_the_Zn_that_was_there_in_r2scan": "O at 1.94, O at 2.10, O at 2.13, O at 2.22, O at 2.23 Å", "the_host_cells_atoms_by_number_of_bonds_in_r2scan": {"O": {"2": 1, "3": 37, "4": 25}, "Sn": {"4": 1, "5": 3, "6": 17}, "Zn": {"4": 13, "5": 8}}, "structure_before_relaxing_made_from_the_r2scan_host": {"lattice_angstrom": [[10.799, 0.252, 0.291], [0.252, 10.941, -0.074], [0.291, -0.074, 10.643]], "positions_angstrom": {"O1": [6.51, 0.92, 1.59], "O2": [8.51, 8.46, 8.79], "O3": [3.35, 7.03, 10.05], "O4": [1.83, 7.25, 5.17], "O5": [8.7, 5.5, 8.69], "O6": [9.95, 6.02, 1.6], "O7": [6.91, 10.3, 9.82], "O8": [4.83, 1.74, 10.33], "O9": [7.88, 2.51, 9.58], "O10": [3.38, 1.54, 7.78], "O11": [5.25, 3.6, 7.55], "O12": [9.6, 1.03, 5.96], "O13": [0.93, 9.76, 4.57], "O14": [3.6, 4.59, 0.73], "O15": [1.62, 7.01, 1.68], "O16": [9.94, 3.93, 10.55], "O17": [7.92, 3.6, 6.75], "O18": [5.85, 6.64, 6.92], "O19": [7.98, 9.49, 5.99], "O20": [0.37, 5.46, 3.86], "O21": [3.72, 10.07, 10.21], "O22": [7.04, 3.66, 1.33], "O23": [10.04, 3.41, 4.67], "O24": [1.67, 1.72, 10.28], "O25": [6.2, 4.75, 9.78], "O26": [8.6, 6.66, 6.14], "O27": [9.25, 11.02, 8.39], "O28": [8.6, 8.75, 1.28], "O29": [1.96, 3.29, 6.01], "O30": [10.8, 5.48, 7.01], "O31": [9.49, 2.58, 2.19], "O32": [4.8, 1.53, 5.27], "O33": [3.15, 5.47, 6.84], "O34": [3.21, 10.28, 5.42], "O35": [1.3, 3.38, 1.96], "O36": [5.71, 9.14, 1.21], "O37": [1.4, 10.39, 7.95], "O38": [10.59, 8.8, 6.87], "O39": [5.91, 4.59, 4.98], "O40": [3.18, 5.03, 4.1], "O41": [9.2, 10.91, 3.46], "O42": [5.79, 10.15, 3.89], "O43": [6.98, 7.64, 3.64], "O44": [5.98, 7.48, 9.57], "O45": [0.38, 8.91, 0.02], "O46": [1.98, 4.32, 9.0], "O47": [11.11, 6.68, 9.24], "O48": [5.64, 9.64, 7.41], "O49": [2.97, 8.11, 7.64], "O50": [1.06, 10.74, 1.96], "O51": [4.67, 7.82, 4.86], "O52": [1.94, 1.51, 4.16], "O53": [9.42, 0.45, 0.53], "O54": [4.78, 3.0, 2.86], "O55": [8.41, 5.19, 3.49], "O56": [4.76, 6.61, 2.02], "O57": [3.22, 8.94, 2.57], "O58": [7.09, 2.25, 4.18], "O59": [9.94, 8.42, 3.5], "O60": [6.85, 1.24, 7.35], "O61": [3.83, 0.55, 2.27], "O62": [10.58, 2.77, 7.88], "O63": [7.37, 6.58, 0.84], "Sn64": [2.48, 10.59, 3.38], "Sn65": [10.82, 4.52, 8.84], "Sn66": [9.68, 7.17, 7.73], "Sn67": [8.8, 1.93, 7.72], "Sn68": [8.12, 4.8, 10.51], "Sn69": [9.74, 9.96, 5.19], "Sn70": [7.51, 10.16, 7.87], "Sn71": [2.51, 0.41, 9.1], "Sn72": [6.2, 2.79, 5.97], "Sn73": [8.1, 1.92, 0.8], "Sn74": [10.1, 9.98, 1.9], "Sn75": [10.3, 4.42, 2.87], "Sn76": [1.59, 5.22, 5.44], "Sn77": [5.09, 10.94, 0.46], "Sn78": [5.5, 1.13, 3.38], "Sn79": [1.82, 8.97, 6.3], "Sn80": [7.45, 8.41, 10.55], "Sn81": [4.7, 6.2, 0.04], "Sn82": [5.17, 8.38, 2.98], "Sn83": [8.53, 7.08, 2.59], "Sn84": [4.56, 5.96, 5.49], "Zn85": [5.11, 9.93, 5.66], "Zn86": [2.45, 8.61, 0.64], "Zn87": [6.69, 4.13, 3.25], "Zn88": [0.41, 2.14, 5.58], "Zn89": [4.82, 8.05, 8.12], "Zn90": [9.0, 1.83, 4.1], "Zn91": [2.35, 6.45, 8.49], "Zn92": [0.93, 7.38, 3.45], "Zn93": [10.67, 10.22, 9.44], "Zn94": [3.22, 3.55, 7.62], "Zn95": [0.45, 1.55, 1.29], "Zn96": [11.11, 7.16, 0.51], "Zn97": [2.97, 1.35, 5.91], "Zn98": [5.0, 3.22, 0.96], "Zn99": [5.9, 2.32, 8.89], "Zn100": [7.08, 7.7, 5.61], "Zn101": [2.95, 5.79, 2.3], "Zn102": [2.87, 3.06, 3.32], "Zn103": [9.0, 4.88, 5.54], "Zn104": [2.08, 3.57, 0.09], "B105": [6.78, 5.19, 7.82]}}, "gap_in_hse06_ev": 2.4, "gap_in_r2scan_ev": 1.2, "levels": [{"charges": "+1/0", "above_valence_edge_in_hse06_ev": null, "below_conduction_edge_in_hse06_ev": null, "notes_on_hse06": ["Here there is no value, as a carrier is spread over the cell at charge 0."]}], "states_in_hse06": [{"charge": "+1", "unpaired_electrons": 0, "lowest_of_the_charges_tried_at_fermi_levels": "throughout the gap", "formation_energy_in_r2scan_ev": -3.17, "correction_included_in_hse06_ev": 0.0, "bonds_of_the_added_B": "O at 1.32, O at 1.41, O at 1.42 Å", "unpaired_electrons_tried_in_either_method": [0], "starts": {"HSE06": 1, "r²SCAN": 6}, "largest_force_ev_per_angstrom": 0.013, "relaxed_positions_of_atoms_that_moved_over_0.15_angstrom": {"O5": [8.86, 5.46, 8.68], "O16": [9.8, 3.83, 10.54], "O17": [8.02, 3.45, 6.67], "O18": [5.62, 5.95, 7.4], "O22": [6.92, 3.71, 1.2], "O25": [6.04, 4.86, 9.52], "O28": [8.67, 8.69, 1.15], "O43": [7.09, 7.75, 3.43], "O44": [5.87, 7.59, 9.65], "O51": [5.11, 7.67, 5.03], "O63": [7.37, 6.52, 0.69], "Sn68": [8.01, 4.74, 10.31], "Sn83": [8.58, 7.03, 2.42], "Sn84": [4.56, 5.87, 5.64], "Zn85": [5.08, 9.79, 5.73], "Zn89": [4.48, 8.56, 8.67], "Zn94": [2.95, 3.49, 7.63], "Zn99": [5.9, 2.03, 8.86], "Zn100": [7.22, 7.78, 5.36], "B105": [5.7, 4.85, 8.14]}}, {"charge": "0", "unpaired_electrons": 1, "carriers": "some spread over the cell", "bonds_of_the_added_B": "O at 1.32, O at 1.41, O at 1.42 Å", "atoms_with_most_spin": [{"atom": "Sn73", "spin": 0.03, "from_the_added_atom_angstrom": 5.2, "bonds": "O at 2.00, O at 2.05, O at 2.08, O at 2.08, O at 2.15 Å"}], "unpaired_electrons_tried_in_either_method": [1], "starts": {"HSE06": 2, "r²SCAN": 10}, "largest_force_ev_per_angstrom": 0.011, "relaxed_positions_of_atoms_that_moved_over_0.15_angstrom": {"O5": [8.86, 5.46, 8.67], "O16": [9.8, 3.82, 10.53], "O17": [8.02, 3.45, 6.66], "O18": [5.62, 5.95, 7.4], "O22": [6.91, 3.71, 1.2], "O25": [6.03, 4.86, 9.51], "O28": [8.67, 8.69, 1.15], "O43": [7.09, 7.75, 3.43], "O44": [5.87, 7.59, 9.65], "O51": [5.11, 7.68, 5.03], "O63": [7.37, 6.52, 0.69], "Sn68": [8.0, 4.74, 10.3], "Sn83": [8.58, 7.03, 2.42], "Sn84": [4.56, 5.88, 5.63], "Zn85": [5.07, 9.8, 5.73], "Zn89": [4.47, 8.57, 8.68], "Zn94": [2.96, 3.5, 7.64], "Zn99": [5.89, 2.03, 8.85], "Zn100": [7.22, 7.78, 5.36], "B105": [5.7, 4.86, 8.13]}}]}